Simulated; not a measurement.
{"formula": "BaY2Zn3", "space_group": "P4/mmm", "property": "optical response and colour of a metal", "method": {"name": "r²SCAN", "program": "dft", "known_error": "In our tests on 21 metals, its reflectance near 633 nm missed the measured one by 4 percentage points in the median, but by 19 to 28 in copper, TiN and AuAl₂, and in an earlier test by 38 in VN."}, "notes": ["The spectrum is that of independent particles, without local fields or spin–orbit coupling. The free electrons' damping isn't calculated, but taken as 0.1 eV. The transitions between bands are smeared by 0.1 eV, and their lifetimes, which would smooth peaks and dips, are left out.", "A reflectance is a flat surface's at normal incidence, and the colour is that of its mirror reflection in daylight. They and ε are means over polarisations. The film is free-standing and has that mean ε, and the sunlight is AM1.5G. The sphere is far smaller than the wavelength, and a value for a range is a mean over photon energy. The dip is the lowest clear local minimum from 390 to 750 nm, and its place is only rough.", "The lowest plasmon is taken as the first energy at which ε₁ rises through zero with an ε₂ under 2, or under 5 if that zero is sharp. The strongest peak of energy loss can lie far higher. Over 8 eV ε₁ often grazes zero, so the plasmon can be many eV wide, and another zero could have counted. Its energy hasn't been tested against measurement."], "caution": "The crystal's structure or ground state is in some doubt; see the notes after the results.", "structure": {"cell": {"a": 3.701, "c": 11.236}, "sites": [["Ba", "1a", 0, 0, 0], ["Y", "2g", 0, 0, 0.3463], ["Zn", "1d", 0.5, 0.5, 0.5], ["Zn", "2h", 0.5, 0.5, 0.2118]], "relaxed_in": "r²SCAN", "starting_structure": "a guess, made by putting other elements into a known structure and scaling its cell"}, "values": {"unscreened_plasma_energy_of_free_electrons_eV": 3.72, "least_unscreened_plasma_energy_over_polarisations_eV": 2.81, "polarisation_of_plasmon_and_onset": "across c", "lowest_plasmon_eV": 11.35, "interband_onset_eV": null, "reflectance_percent": {"450 nm": 50, "550 nm": 51, "633 nm": 53, "650 nm": 52}, "permittivity_at_633_nm": {"ε1": -1.4, "ε2": 17}, "dip_in_reflectance": {"wavelength_nm": 410, "reflectance_percent": 45}, "interband_ε2": {"0.5 eV": 68, "0.75 eV": 32, "1 eV": 21, "1.25 eV": 20, "1.5 eV": 17, "2 eV": 17, "3 eV": 9.6, "5 eV": 5.0}, "plasmonic_quality_−ε1/ε2_at_633_nm": 0.08, "colour_CIELAB": {"L*": 77, "a*": -1, "b*": 2, "C*": 2}, "sunlight_absorbed_by_an_opaque_piece_percent": 43, "daylight_through_a_10_nm_film_percent": 29, "width_of_hyperbolic_range_eV": 0.0, "absorption_of_a_small_sphere_in_water_um2_per_um3": {"400 to 700 nm": 21, "700 to 1350 nm": 7.5}, "mean_interband_ε2_from_800_to_2500_nm": 29}, "ground_state": {"method": "r²SCAN", "program": "dft", "energy_above_hull_meV_per_atom": 68, "magnetic_order": "none"}, "notes_on_the_results": {"notes": ["The free electrons' plasma energy is 3.72 eV (4.1 across c and 2.8 along c). The plasmon is given for light polarised across c, where the crystal conducts best. That polarisation's ε₁ first rises through zero at 1.76 eV, but with an ε₂ of 17 that is too damped to count as a plasmon. The lowest zero that is sharp, or has little loss, is the plasmon at 11.35 eV.", "For light polarised across c, the ε₂ of the transitions between bands is already over 1 at 0.3 eV, the lowest energy that is looked at, so no onset is given. A clear window, in which it stays under 1 just above the plasmon, is looked for only where the plasmon lies under 5 eV.", "At 633 nm, by axis, ε is −2.1 + 18i across c and 0.13 + 17i along c. Depending on the polarisation, it reflects 54% across c and 51% along c, a contrast of 4 points by the unrounded values.", "The absorption of a small sphere of it in water has no strong, clear peak between 0.5 and 5 eV, but rises to 94 μm² per μm³ by 5 eV. The sphere's plasmon needs ε₁ near −3.5 and a small ε₂.", "From 2.94 eV to 3.35 eV, ε₁ is negative for one polarisation and positive for another, and that is the widest of several such stretches. But to count as hyperbolic it has to be larger in size than ε₂ in both, and no such range is 0.05 eV wide. Within that stretch it comes nearest at 3.20 eV, where ε is −3.3 + 9.6i across c and 2.3 + 11i along c.", "The remaining notes are on the crystal's structure and ground state.", "The crystal's relaxation moved far from the starting structure."]}, "run_times": {"this_property": ["r²SCAN single point with independent-particle optics (6 atoms, 392 k-points, 95 bands, k·p interpolation between the k-points): 70 s on 4 vCPUs (AMD EPYC)."]}}